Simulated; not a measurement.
{"formula": "BaEr2CuO5", "space_group": "Pnma", "property": "relaxed structure and ground state", "method": {"name": "PBE", "program": "our DFT code", "in_general": "The crystal is relaxed with density functional theory in our DFT code, a plane-wave PAW code, using PBE, a GGA functional, with spin. DFT starts from a learned potential's guess (PET-MAD or PET-OMat) where that lies near the starting structure, and from the starting structure too where the guess goes far. A few collinear magnetic orders are tried wherever a moment survives, and the relaxation keeps the starting symmetry unless such an order lowers it. All this is at 0 K, for perfectly ordered crystals, without zero-point energy, spin–orbit coupling, a Hubbard U or long-range dispersion forces.", "caveats": ["Holding 4f in the core can leave false steps in formation energy against La and Lu, which keep it in the valence. We haven't measured them in PBE. A frozen 4f shell overstates the lanthanides' contraction. In our r²SCAN tests against measured cells, insulators' volumes were typically 2% too large with Pr or Nd and 1 to 2% too small with Dy to Tm, against 0.5% too large with Y, La or Lu.", "Our PAW files hold the 4f electrons of Er in the core, as those of a trivalent ion, so its 4f moments and levels are left out unless a method treats that shell by name."]}, "notes": ["Er is calculated as trivalent, with its 4f electrons held in the core, so their moment and levels are left out. Its PAW file is pslibrary's, regenerated by Quantum ESPRESSO 7.5's atomic code with an added f projector that was set by agreement with VASP.", "Holding 4f in the core can leave false steps in formation energy against La and Lu, which keep it in the valence. We haven't measured them in PBE. A frozen 4f shell overstates the lanthanides' contraction. In our r²SCAN tests against measured cells, insulators' volumes were typically 2% too large with Pr or Nd and 1 to 2% too small with Dy to Tm, against 0.5% too large with Y, La or Lu."], "values": {"volume_Å3_per_atom": 13.7, "density_g_per_cm3": 8.29, "formation_energy_eV_per_atom": -2.714, "band_gap_eV": 0.84, "least_direct_gap_eV": 0.84, "magnetic_order_without_4f_moments": "antiferromagnetic", "net_spin_moment_without_4f_moments_μB_per_formula_unit": 0.0, "largest_atomic_spin_moment_without_4f_moments_μB": 0.54}, "structure": {"cell": {"a": 12.148, "b": 5.658, "c": 7.173}, "sites": [["Ba", "4c", 0.0955, 0.25, 0.0683], ["Er", "4c", 0.2132, 0.25, 0.6132], ["Er", "4c", 0.4261, 0.25, 0.8969], ["Cu", "4c", 0.339, 0.25, 0.2813], ["O", "4c", 0.4004, 0.25, 0.5851], ["O", "8d", 0.0683, -0.0045, 0.6599], ["O", "8d", 0.2279, 0.0027, 0.3563]], "relaxed_in": "PBE", "starting_structure": "a measured one from the Crystallography Open Database", "before_relaxation": {"space_group": "Pnma", "cell": {"a": 12.12, "b": 5.613, "c": 7.093}, "sites": [["Ba", "4c", 0.096, 0.25, 0.0719], ["Er", "4c", 0.2113, 0.25, 0.6164], ["Er", "4c", 0.427, 0.25, 0.8973], ["Cu", "4c", 0.3408, 0.25, 0.284], ["O", "4c", 0.4084, 0.25, 0.5609], ["O", "8d", 0.0834, 0.0063, 0.6685], ["O", "8d", 0.2197, 0.0004, 0.3371]]}}, "measured": ["Measured at an unlisted temperature: a = 12.120 Å, b = 5.613 Å and c = 7.093 Å (Kan et al., Journal of the European Ceramic Society 21, 2593, 2001; COD 1526526). The relaxed volume is 2.2% larger. In the measured cell, the relaxed fractional coordinates put every atom within 0.21 Å of its measured place. One Ba atom's 5 nearest O in the measured crystal lie at a mean of 2.73 Å, and in the relaxed one the same atoms lie at a mean of 2.84 Å. Either the calculation or the measurement may be at fault, since published coordinates are often much less sure than the cell."], "notes_on_the_results": {"notes": ["Relaxed BaEr₂CuO₅: space group Pnma, 36 atoms in the primitive cell, 13.70 Å³ per atom, 8.29 g/cm³", "Neighbours: Ba has 11 O at 2.61 to 3.28 Å and 2 Cu at 3.30 and 3.33 Å. Er1 has 7 O at 2.28 to 2.37 Å. Er2 has 7 O at 2.26 to 2.37 Å and 1 Cu at 2.95 Å. Cu has 5 O (2 at 1.99, 2 at 2.02 and 1 at 2.30 Å) and 2 Er at 2.83 and 2.95 Å [CuO₅ square pyramid]. O1 has 2 Er at 2.26 and 2.28 Å, 1 Cu at 2.30 Å and 3 Ba (1 at 2.61 and 2 at 2.83 Å). O2 and O3 have 1 Cu at 1.99 to 2.02 Å, 3 Er at 2.29 to 2.37 Å and 2 Ba at 2.97 to 3.28 Å. The shortest Er–Er distance is 3.29 Å, Ba–Er 3.56 Å and Ba–Ba 3.79 Å.", "DFT ends in this structure both from the starting structure and from a learned potential's guess.", "Formation energy: −2.714 eV per atom, from bcc Ba (space group Im-3m), hcp Er (space group P6_3/mmc), fcc Cu (space group Fm-3m) and O₂ molecules.", "Magnetism: antiferromagnetic, with no net moment. Spins are opposed in half of the Cu–Cu pairs at 5.05 Å and in all at 5.66 Å. The spins form alternating (011) layers, 4.4 Å apart. The moments within atomic spheres, whose radii are about 0.4 of each atom's shortest bond and so grow with it, are Cu ±0.54, O2 ±0.09, O3 ±0.09 μB. Er's 4f moment is left out, since its 4f electrons are held in the core.", "This is the lowest state found from 14 collinear starts. On the structure relaxed from parallel spins, rougher runs with fewer k-points give the states these energies in meV per Cu, by the share of Cu–Cu pairs that are opposed: this order (half at 5.05 Å, half at 5.76 Å, none at 6.09 Å and all at 7.17 Å), −20; half at 5.05 Å, half at 5.76 Å, none at 6.09 Å and none at 7.17 Å, −20; none at 5.05 Å, all at 5.76 Å, all at 6.09 Å and none at 7.17 Å, −15.2; half at 5.05 Å, half at 5.76 Å, half at 6.09 Å and all at 7.17 Å, −14.6; all at 5.05 Å, none at 5.76 Å, all at 6.09 Å and none at 7.17 Å, −12.4; parallel, 0. With the full k-points, and relaxed only where that promised a gain, this state lies 21 meV per Cu below parallel spins. Relaxing this order promised next to no gain, so its structure is the one to which the parallel start relaxed. The list leaves out further states, from −14.6 up.", "Band gap (PBE): 0.84 eV, direct. That is in the zone of the magnetic cell, which is twice as large as the crystal's primitive cell and folds its bands."]}, "run_times": {"this_calculation": ["The learned potential PET-OMat, first guess at the structure, which DFT may not use (36 atoms): 9 s on 4 vCPUs (Intel Xeon).", "Our DFT code, PBE single point, 10 runs (36 atoms): from 32 s (24 k-points, light settings) to 2.1 min (24 k-points, spin-polarised, light settings) on 4 vCPUs (Intel Xeon), summing to 16 min.", "Our DFT code, PBE single point, 15 runs (spin-polarised): from 20 s (36 atoms, 24 k-points, light settings) to 2.2 min (72 atoms, 48 k-points) on 16 vCPUs, summing to 12 min.", "Our DFT code, PBE relaxation, 2 runs (36 atoms, spin-polarised, 7 steps): 73 s (24 k-points) and 2.2 min (48 k-points) on 16 vCPUs (AMD EPYC).", "Our DFT code, PBE single point with band energies, 3 runs (72 atoms, 48 k-points, spin-polarised): from 3.1 min (bands at 10 k-points) to 7.4 min (bands at 47 k-points) on 16 vCPUs (AMD EPYC), summing to 16 min.", "Together these used 9.6 vCPU-hours."]}}